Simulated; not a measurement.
{"title": "Diffusion of Ti through Re, by vacancies", "series": ["Guests in Re, on the host's site", "Ti in elemental metals, on the host's site"], "method": "Plane-wave PAW DFT in our DFT code, in a neutral periodic cell of the ideal crystal, of fixed size, at 0 K, with no zero-point energy or spin–orbit coupling. The learned potential PET-OMat-S 1.0 proposed starting structures, and gives none of the values. r²SCAN relaxed them with quicker settings: a 2×2×2 k-mesh, a smearing of 0.2 eV, coarser grids, larger cores for a host's late metals, and plane waves that fade out around 390 eV. r²SCAN's energies are single points at those structures, on a 6×6×5 mesh (interpolated from a coarser one) with that cutoff at 450 eV and a search for lower electronic and magnetic states, and are extrapolated from a smearing of 0.1 eV to none. PBEsol, RPBE and optB86b-vdW gave single points on the coarse mesh, with spin only where r²SCAN has moments and with those structures stretched to each one's own lattice, and take r²SCAN's correction for the mesh.", "search": "The potential found 8 forms and tried 37 paths between them. r²SCAN then made 9 relaxations, screened the saddles that could matter by single points, and made 10 climbing-image elastic bands, from bent starts. No saddle's vibrations were calculated. The search allows one vacancy, within 5.0 Å of the guest, and at most one host atom on a wrong site, so it leaves out clusters of vacancies. This is diffusion through the perfect lattice, while in a real film grain boundaries are often much faster.", "definitions": "The migration barrier is the highest saddle of the lowest path found on which the guest can travel without end, over the defect's lowest form. The pair has to travel as a whole, so the vacancy must also get round the guest, or leave it and come back. A binding energy is positive where the two attract. The activation energies are the highest saddle over the lone guest on its site, with and without the cost of making the vacancy, and hold at low temperature while few guests are paired. But where a vacancy costs less than the binding energy, most guests on these sites are paired in equilibrium, so the one with equilibrium vacancies counts from the pair, and equals the migration barrier. Clusters aren't allowed for. A guest that prefers another sort of site has to pay that difference too. A removed host atom joins the host. A relaxation volume is by how much the defect would swell the crystal at a fixed shape (which the bulk modulus also assumes), and directions are on the conventional cell's three axes.", "known_errors": "Against measurements, the main method's activation energies were 7% off on average (0.23 eV, and at worst 32% too low, for Pt in Pt) for self-diffusion in 9 metals, and 6% off on average (0.22 eV, and at worst 17% too high, for Al in Zr) for 14 solutes in Ni, W, Ti and Zr. Differences between guests in one host were off by 0.28 eV, which is 74% of their mean size, and 10 of the 11 over 0.3 eV had the right sign. That misses our mark for the differences. The barrier wasn't checked apart from the other terms. In tests, a final mesh 1.6 times as dense moved 9 barriers by 0.01 eV on average (0.4% of their size, and 0.03 eV at most), and 21 vacancies' formation energies by 0.03 eV on average (1.4% of their size, and 0.13 eV at most). Cells of twice the size moved 14 barriers by 0.09 eV on average (3.0% of their size, and 0.39 eV at most), and 12 vacancies' formation energies by 0.07 eV on average (2.3% of their size, and 0.29 eV at most). VASP in our DFT code's place moved 7 barriers by 0.01 eV on average (0.3% of their size, and 0.02 eV at most), and 4 vacancies' formation energies by 0.01 eV on average (0.3% of their size, and 0.02 eV at most). The search can miss a lower path or form. Of 53 routes that a test searched again, twice as hard and with other potentials, 4 ended with a saddle or a resting form over 0.1 eV lower, and 2 with one that much higher, by up to 23% of the barrier. Binding energies are less sure in proportion. The denser mesh moved 7 of them by 0.03 eV on average (9% of their size, and 0.06 eV at most), and the larger cells moved 10 by 0.04 eV (10%, and 0.14 eV at most).", "host": {"name": "Re", "structure": "hexagonal close-packed", "space_group": "P6_3/mmc (194)", "r²SCAN lattice constants, Å": [2.759, 2.759, 4.46], "r²SCAN bulk modulus, GPa": 387, "supercell": "96 sites, at least 11.04 Å from their images"}, "values": {"migration barrier, eV": {"r²SCAN": 1.63, "PBEsol": 1.68, "RPBE": 1.57, "optB86b-vdW": 1.62}, "vacancy's formation energy, eV": {"r²SCAN": 3.25, "PBEsol": 3.49, "RPBE": 3.13, "optB86b-vdW": 3.33}, "activation energy with equilibrium vacancies, eV": {"r²SCAN": 4.61, "PBEsol": 4.96, "RPBE": 4.48, "optB86b-vdW": 4.76}, "binding energy of the lowest pair, eV": {"r²SCAN": 0.27, "PBEsol": 0.22, "RPBE": 0.22, "optB86b-vdW": 0.19}, "activation energy at a fixed concentration of vacancies, eV": {"r²SCAN": 1.36, "PBEsol": 1.46, "RPBE": 1.35, "optB86b-vdW": 1.43}, "r²SCAN binding energy of a pair 4.77 Å apart, partly with the quicker settings, eV": 0.08, "the path's highest hop that moves the guest": {"in which": "the guest moves 2.19 Å", "its top over the lowest pair, eV": {"r²SCAN": 0.25, "PBEsol": 0.29, "RPBE": 0.24, "optB86b-vdW": 0.3}}, "directions": "That barrier is for travel in all three dimensions.", "agreement": "r²SCAN, PBEsol, RPBE and optB86b-vdW put the migration barrier from 1.57 to 1.68 eV, a spread of 7% of r²SCAN's value."}, "rates": {"about": "Each is log₁₀ of a rate in s⁻¹, as ν exp(−E/kT) with that functional's energy. ν is 2.3 THz, the frequency in a sine-shaped well of the limiting hop's r²SCAN height, length and mass. That leaves out the entropy and the number of equivalent hops, which can add two or more decades, and an error of 0.1 eV is 0.75 decades at 400 °C.", "one pair's passages over the highest saddle": {"100 °C": {"r²SCAN": -9.6, "PBEsol": -10.4, "RPBE": -8.8, "optB86b-vdW": -9.5}, "400 °C": {"r²SCAN": 0.2, "PBEsol": -0.2, "RPBE": 0.6, "optB86b-vdW": 0.3}, "800 °C": {"r²SCAN": 4.7, "PBEsol": 4.5, "RPBE": 5.0, "optB86b-vdW": 4.8}}, "one guest atom's, with equilibrium vacancies": {"100 °C": {"r²SCAN": -49.9, "PBEsol": -54.6, "RPBE": -48.1, "optB86b-vdW": -51.9}, "400 °C": {"r²SCAN": -22.2, "PBEsol": -24.7, "RPBE": -21.1, "optB86b-vdW": -23.3}, "800 °C": {"r²SCAN": -9.3, "PBEsol": -10.9, "RPBE": -8.6, "optB86b-vdW": -10.0}}}, "the lowest form, in r²SCAN": {"form": "The guest is on a site of Re, 0.47 Å from its centre. Empty site: Re (2.3 Å from the guest).", "guest's nearest atoms' distances, Å": {"Re": [2.62, 2.64, 2.65, 2.65, 2.77, 2.77, 2.97, 3.0, 3.0, 3.01, 3.17]}, "guest's Bader charge, e": 1.37, "guest's Bader volume, Å³": 9.7, "guest's moment, μB": 0.0, "relaxation volume, Å³": -3.0, "atoms around the guest (x y z from it, Å)": "Re 0.96 2.44 0.00; Re 0.91 -2.48 0.00; Re 0.95 -0.89 -2.30; Re 0.95 -0.89 2.30; Re -0.50 1.53 -2.26; Re -0.50 1.53 2.26; Re -1.83 2.34 0.00; Re -1.81 -0.84 -2.23; Re -1.81 -0.84 2.24; Re -1.83 -2.39 0.00; Re -3.17 -0.07 0.00; Re 2.25 1.48 -2.15; Re 2.25 1.48 2.15"}, "the highest saddle, in r²SCAN": {"on a hop in which": "an atom of Re moves 2.82 Å", "that atom's nearest atoms' distances, Å": {"Re": [2.52, 2.52, 2.55, 3.02, 3.03, 3.03, 3.03], "Ti": [2.56]}, "guest's nearest atoms' distances, Å": {"Re": [2.56, 2.67, 2.69, 2.7, 2.73, 2.74, 2.76, 2.79, 2.81, 2.85, 2.89]}, "guest's Bader charge, e": 1.35, "guest's Bader volume, Å³": 9.0, "guest's moment, μB": 0.0, "relaxation volume, Å³": -1.9, "atoms around the guest (x y z from it, Å)": "Re 2.25 -0.38 1.17; Re -2.67 0.02 0.06; Re -1.24 -0.80 -2.25; Re -1.24 -2.40 0.08; Re -1.16 -0.75 2.35; Re -1.20 2.46 0.08; Re 0.17 1.64 -2.22; Re 0.21 1.55 2.31; Re 1.59 -0.74 -2.19; Re 1.59 2.36 0.08; Re 1.50 -2.47 -0.02"}, "path": {"about": "Energies here are r²SCAN's with the quicker settings, over form A, which is the lowest with the final ones. These hops can be repeated without end, and each round advances the guest by 2.23 Å along [0 0 1] on average.", "forms": {"A": {"energy, eV": 0.0, "form": "The guest is on a site of Re, 0.47 Å from its centre. Empty site: Re (2.3 Å from the guest)."}, "B": {"energy, eV": 0.03, "form": "The guest is on a site of Re, 0.28 Å from its centre. Empty site: Re (2.5 Å from the guest)."}}, "hops": [{"from": "A", "to": "B", "in which": "an atom of Re moves 2.82 Å", "top, eV": 1.69}, {"from": "B", "to": "B", "in which": "the guest moves 2.19 Å", "top, eV": 0.34}, {"from": "B", "to": "A", "in which": "an atom of Re moves 2.82 Å", "top, eV": 1.69}]}, "run_times": ["r²SCAN relaxation of the perfect supercell, in our DFT code (96 atoms): 49 s on 16 vCPUs (AMD EPYC).", "r²SCAN single points at the full cutoff, on the fine mesh with a search for lower electronic states, and on the coarse mesh, in our DFT code, 8 runs (95 to 96 atoms): 520 to 2,489 s each on 16 vCPUs (AMD EPYC, Intel Xeon).", "single points in PBEsol, RPBE, optB86b-vdW, in our DFT code, 4 runs (95 to 96 atoms): 114 to 1,144 s each on 8 vCPUs (AMD EPYC).", "relaxations of a reference crystal or molecule in each functional, in our DFT code, 4 runs (2 atoms): 7 to 14 s each on 8 vCPUs (AMD EPYC).", "a search for forms and paths with the learned potential PET-OMat-S 1.0, which only proposes structures (95 atoms): 176 s on 8 vCPUs (Intel Xeon).", "a stretch of the search for the lowest path, which is many r²SCAN relaxations and elastic bands, in our DFT code, 2 runs (95 atoms): 508 to 2,981 s each on 16 vCPUs (AMD EPYC).", "a search for single sites' forms with the learned potential PET-OMat-S 1.0, which only proposes structures, 2 runs (95 to 96 atoms): 42 to 129 s each on 4 vCPUs (AMD EPYC, Intel Xeon).", "r²SCAN relaxations of one site, in our DFT code, 2 runs (95 to 96 atoms): 41 to 440 s each on 8 vCPUs (AMD EPYC, Intel Xeon)."]}